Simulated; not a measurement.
{"title": "Diffusion of Pd through HfB₂, by Hf vacancies", "series": ["Guests in HfB₂, on the Hf site", "Pd in conducting borides, oxides and phosphides, on a metal's site"], "method": "Plane-wave PAW DFT in our DFT code, in a neutral periodic cell of the ideal crystal, of fixed size, at 0 K, with no zero-point energy or spin–orbit coupling. The learned potential PET-OMat-S 1.0 proposed starting structures, and gives none of the values. r²SCAN relaxed them with quicker settings: a 2×2×2 k-mesh, a smearing of 0.2 eV, coarser grids, larger cores for a host's late metals, and plane waves that fade out around 390 eV. r²SCAN's energies are single points at those structures, on a 5×5×5 mesh (interpolated from a coarser one) with that cutoff at 390 eV and a search for lower electronic and magnetic states, and are extrapolated from a smearing of 0.1 eV to none. PBEsol, RPBE and optB86b-vdW gave single points on the coarse mesh, with spin only where r²SCAN has moments and with those structures stretched to each one's own lattice, and take r²SCAN's correction for the mesh.", "search": "The potential found 9 forms and tried 59 paths between them. r²SCAN then made 16 relaxations, screened the saddles that could matter by single points, and made 12 climbing-image elastic bands, from bent starts. No saddle's vibrations were calculated. The search allows one vacancy, within 5.7 Å of the guest, and at most one host atom on a wrong site, so it leaves out clusters of vacancies. This is diffusion through the perfect lattice, while in a real film grain boundaries are often much faster.", "definitions": "The migration barrier is the highest saddle of the lowest path found on which the guest can travel without end, over the defect's lowest form. The pair has to travel as a whole, so the vacancy must also get round the guest, or leave it and come back. A binding energy is positive where the two attract. The activation energies are the highest saddle over the lone guest on its site, with and without the cost of making the vacancy, and hold at low temperature while few guests are paired. But where a vacancy costs less than the binding energy, most guests on these sites are paired in equilibrium, so the one with equilibrium vacancies counts from the pair, and equals the migration barrier. Clusters aren't allowed for. A guest that prefers another sort of site has to pay that difference too. A removed host atom goes to a reservoir at either of two limits. Each is where the host meets that pure element (hexagonal close-packed Hf; α-rhombohedral B) or, if that comes first, where the other element's vacancies cost nothing. Each method has its own limits, which are named as in r²SCAN. These are outer bounds, which ignore antisites, the host's other compounds and any that the guest would form. A relaxation volume is by how much the defect would swell the crystal at a fixed shape (which the bulk modulus also assumes), and directions are on the conventional cell's three axes.", "known_errors": "Against measurements, the main method's activation energies with equilibrium vacancies, taken at a pure element's chemical potential or midway between the two and not at these records' narrower limits, were 51% off on average (2.25 eV, and at worst 101% too high, for Mo in MoSi₂) for 10 cases in TiC, ZrC, NbC, NiAl, MoSi₂, TiSi₂, CoSi₂ and TiN, and 9 were too high. That misses our mark for the values. The other functionals erred alike. The cell's size and the search's limits explain a part. The rest, which wasn't tested, is probably that real samples are off stoichiometry, and diffuse by clusters of defects or along boundaries. So diffusion in a real film may be many decades faster. The barrier wasn't checked apart from the other terms. In tests, a final mesh 1.6 times as dense moved 9 barriers by 0.01 eV on average (0.4% of their size, and 0.03 eV at most), and 21 vacancies' formation energies by 0.03 eV on average (1.4% of their size, and 0.13 eV at most). Cells of twice the size moved 14 barriers by 0.09 eV on average (3.0% of their size, and 0.39 eV at most), and 12 vacancies' formation energies by 0.07 eV on average (2.3% of their size, and 0.29 eV at most). VASP in our DFT code's place moved 7 barriers by 0.01 eV on average (0.3% of their size, and 0.02 eV at most), and 4 vacancies' formation energies by 0.01 eV on average (0.3% of their size, and 0.02 eV at most). The search can miss a lower path or form. Of 53 routes that a test searched again, twice as hard and with other potentials, 4 ended with a saddle or a resting form over 0.1 eV lower, and 2 with one that much higher, by up to 23% of the barrier. Binding energies are less sure in proportion. The denser mesh moved 7 of them by 0.03 eV on average (9% of their size, and 0.06 eV at most), and the larger cells moved 10 by 0.04 eV (10%, and 0.14 eV at most).", "doubts": ["Some of these results are doubtful; see the notes after them."], "host": {"name": "HfB₂", "structure": "AlB₂ type", "space_group": "P6/mmm (191)", "r²SCAN lattice constants, Å": [3.137, 3.137, 3.479], "r²SCAN bulk modulus, GPa": 258, "supercell": "192 sites, at least 12.55 Å from their images", "formation energy, eV per atom": {"r²SCAN": -1.07, "PBEsol": -1.08, "RPBE": -0.98, "optB86b-vdW": -1.04}, "r²SCAN mean Bader charges, e": {"Hf": 1.7, "B": -0.85}, "r²SCAN chemical potentials, in eV from the pure elements'": {"Hf-rich": {"Hf": 0.0, "B": -1.6}, "B-rich": {"Hf": -3.21, "B": 0.0}}}, "values": {"migration barrier, eV": {"r²SCAN": 4.73, "PBEsol": 4.92, "RPBE": 4.57, "optB86b-vdW": 4.71}, "vacancy's formation energy, eV": {"against pure Hf": {"r²SCAN": 4.62, "PBEsol": 5.1, "RPBE": 4.33, "optB86b-vdW": 4.76}, "Hf-rich": {"r²SCAN": 4.62, "PBEsol": 5.1, "RPBE": 4.33, "optB86b-vdW": 4.76}, "B-rich": {"r²SCAN": 1.41, "PBEsol": 1.86, "RPBE": 1.39, "optB86b-vdW": 1.63}}, "activation energy with equilibrium vacancies, eV": {"Hf-rich": {"r²SCAN": 9.26, "PBEsol": 9.88, "RPBE": 8.77, "optB86b-vdW": 9.32}, "B-rich": {"r²SCAN": 6.05, "PBEsol": 6.65, "RPBE": 5.83, "optB86b-vdW": 6.19}}, "binding energy of the lowest pair, eV": {"r²SCAN": 0.1, "PBEsol": 0.14, "RPBE": 0.13, "optB86b-vdW": 0.15}, "activation energy at a fixed concentration of vacancies, eV": {"r²SCAN": 4.63, "PBEsol": 4.78, "RPBE": 4.44, "optB86b-vdW": 4.56}, "r²SCAN binding energy of a pair 5.43 Å apart, partly with the quicker settings, eV": -0.37, "the path's highest hop that moves the guest": {"in which": "the guest moves 2.16 Å", "its top over the lowest pair, eV": {"r²SCAN": 1.02, "PBEsol": 1.22, "RPBE": 1.01, "optB86b-vdW": 1.11}}, "directions": "That barrier is for travel within the (0 0 1) plane or any equivalent. A vacancy that goes further than 5.7 Å from the guest wasn't tried, and might open more directions at that barrier.", "migration barrier in all three dimensions (an upper bound), eV": {"r²SCAN": 8.73, "PBEsol": 8.86, "RPBE": 8.24, "optB86b-vdW": 8.64}, "agreement": "r²SCAN, PBEsol, RPBE and optB86b-vdW put the migration barrier from 4.57 to 4.92 eV, a spread of 7% of r²SCAN's value."}, "rates": {"about": "Each is log₁₀ of a rate in s⁻¹, as ν exp(−E/kT) with that functional's energy. ν is 3.7 THz, the frequency in a sine-shaped well of the limiting hop's r²SCAN height, length and mass. That leaves out the entropy and the number of equivalent hops, which can add two or more decades, and an error of 0.1 eV is 0.75 decades at 400 °C.", "one pair's passages over the highest saddle": {"100 °C": {"r²SCAN": -51.3, "PBEsol": -53.9, "RPBE": -49.1, "optB86b-vdW": -51.1}, "400 °C": {"r²SCAN": -22.9, "PBEsol": -24.3, "RPBE": -21.6, "optB86b-vdW": -22.7}, "800 °C": {"r²SCAN": -9.7, "PBEsol": -10.5, "RPBE": -8.9, "optB86b-vdW": -9.6}}}, "the lowest form, in r²SCAN": {"form": "The guest is on a site of Hf, 0.49 Å from its centre. Empty site: Hf (2.6 Å from the guest).", "guest's nearest atoms' distances, Å": {"B": [2.27, 2.27, 2.28, 2.28, 2.56, 2.56, 2.58, 2.58, 2.85, 2.85, 2.86, 2.86], "Hf": [2.89, 2.91]}, "guest's Bader charge, e": 0.01, "guest's Bader volume, Å³": 15.1, "guest's moment, μB": 0.0, "relaxation volume, Å³": -2.5, "atoms around the guest (x y z from it, Å)": "B -1.32 -0.51 1.77; B -1.32 -0.51 -1.77; B 0.24 -1.41 1.77; B 0.24 -1.41 -1.77; B -1.30 1.30 1.77; B -1.30 1.30 -1.77; B 1.81 -0.49 1.77; B 1.81 -0.49 -1.77; B 0.26 2.22 1.76; B 0.26 2.22 -1.76; B 1.82 1.32 1.76; B 1.82 1.32 -1.76; Hf -2.86 0.38 0.00; Hf 1.78 -2.30 0.00; Hf -1.29 3.10 0.00; Hf 3.35 0.41 0.00"}, "the highest saddle, in r²SCAN": {"on a hop in which": "an atom of Hf moves 3.06 Å", "that atom's nearest atoms' distances, Å": {"B": [2.14, 2.14, 2.41, 2.41, 2.61, 2.61, 2.61, 2.61], "Pd": [2.65]}, "guest's nearest atoms' distances, Å": {"B": [2.23, 2.24, 2.39, 2.39, 2.39, 2.39, 2.79, 2.79, 2.79, 2.79], "Hf": [2.65, 2.72, 2.72]}, "guest's Bader charge, e": -0.31, "guest's Bader volume, Å³": 14.3, "guest's moment, μB": 0.0, "relaxation volume, Å³": 4.5, "atoms around the guest (x y z from it, Å)": "B 1.12 0.65 -1.82; B 1.12 0.65 1.83; B 1.07 -1.17 -1.79; B -0.48 1.51 -1.79; B 1.07 -1.17 1.79; B -0.48 1.51 1.79; Hf -2.29 -1.32 0.00; Hf 2.71 -0.27 0.00; Hf 1.12 2.48 0.00; B -0.54 -2.07 -1.79; B -2.07 0.57 -1.79; B -0.54 -2.07 1.79; B -2.07 0.57 1.79; Hf 0.99 -2.94 0.00; Hf -2.06 2.33 0.00; B -2.07 -1.19 -2.12; B -2.07 -1.19 2.13"}, "path": {"about": "Energies here are r²SCAN's with the quicker settings, over form A, which is the lowest with the final ones. These hops can be repeated without end, and each round advances the guest by 1.57 Å along [1 0 0] on average.", "forms": {"A": {"energy, eV": 0.0, "form": "The guest is on a site of Hf, 0.49 Å from its centre. Empty site: Hf (2.6 Å from the guest)."}}, "hops": [{"from": "A", "to": "A", "in which": "an atom of Hf moves 3.06 Å", "top, eV": 4.69}, {"from": "A", "to": "A", "in which": "the guest moves 2.16 Å", "top, eV": 1.05}]}, "notes_on_the_results": {"doubts": ["In r²SCAN the guest and a vacancy on the Hf sites still repel by 0.37 eV when 5.43 Å apart. If that comes from the cell's size, that site's solution, binding and activation energies are off by up to as much."]}, "run_times": ["r²SCAN relaxation of the perfect supercell, in our DFT code (192 atoms): 156 s on 16 vCPUs (AMD EPYC).", "r²SCAN single points at the full cutoff, on the fine mesh with a search for lower electronic states, and on the coarse mesh, in our DFT code, 2 runs (191 to 192 atoms): 618 to 820 s each on 32 vCPUs (AMD EPYC, Intel Xeon).", "single points in PBEsol, RPBE, optB86b-vdW, in our DFT code, 2 runs (191 to 192 atoms): 311 to 330 s each on 8 vCPUs (AMD EPYC).", "relaxations of a reference crystal or molecule in each functional, in our DFT code, 8 runs (1 to 36 atoms): 7 to 49 s each on 8 vCPUs (AMD EPYC, Intel Xeon).", "a search for forms and paths with the learned potential PET-OMat-S 1.0, which only proposes structures (191 atoms): 1,894 s on 8 vCPUs (AMD EPYC).", "a stretch of the search for the lowest path, which is many r²SCAN relaxations and elastic bands, in our DFT code (191 atoms): 823 s on one H100.", "r²SCAN single points at the full cutoff, on the fine mesh with a search for lower electronic states, and on the coarse mesh, in our DFT code, 5 runs (191 to 192 atoms): 42 to 50 s each on one H100.", "single points in PBEsol, RPBE, optB86b-vdW, in our DFT code, 2 runs (191 to 192 atoms): 14 to 33 s each on one H100.", "a search for single sites' forms with the learned potential PET-OMat-S 1.0, which only proposes structures, 2 runs (191 to 192 atoms): 166 to 1,089 s each on 4 vCPUs (AMD EPYC).", "r²SCAN relaxations of one site, in our DFT code, 2 runs (191 to 192 atoms): 166 to 336 s each on 8 vCPUs (AMD EPYC, AMD EPYC 9755)."]}